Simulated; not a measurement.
{"formula": "La2ScPt4Ge3", "space_group": "P-4m2", "property": "relaxed structure and formation energy", "method": {"name": "r²SCAN", "program": "our DFT code", "known_error": "On alloys and other crystals with few anions or none in our tests, it missed measured formation enthalpies by 0.05 eV per atom and volumes by 1.5% on average. Its competing phases and elements may have used any of our builds. Put on one zero, their energies agreed within 0.13 meV per atom in nine of ten, but about one magnetic run in fifty ended in another state."}, "notes": ["A learned potential took the relaxation's first steps, and DFT finished it. No distortion of lower symmetry was looked for, except any that an order of spins or orbitals brings, so the crystal may be unstable against one.", "The values with spin–orbit coupling rest on a further run, with no atom moved. All the others leave it out. In our tests on six compounds, our DFT code and VASP differed by 0.01 eV per atom on average in the coupling's effect on the formation energy.", "The hull is built from a list of measured and predicted phases of these elements, in the same method. Most of those were relaxed by a learned potential and then loosely by DFT, which in a few left the potential's cell as it was.", "In our tests the cohesive energies of 22 transition metals missed by 0.4 eV per atom on average, and a compound carries its elements' errors in proportion.", "The states at the Fermi level are averaged over about 0.1 eV.", "A label such as Pt1 counts that element's sites, in the structure's order.", "The formation energy is relative to double hcp La, hcp Sc (ferromagnetic in r²SCAN, unlike the real metal; the moments lower that metal by about 40 meV per Sc atom), fcc Pt and diamond Ge.", "Our list of phases has no other structure of this formula, so none was compared."], "structure": {"cell": {"a": 4.332, "c": 10.711}, "sites": [["La", "2g", 0, 0.5, 0.2642], ["Sc", "1a", 0, 0, 0], ["Pt", "1c", 0.5, 0.5, 0.5], ["Pt", "1d", 0, 0, 0.5], ["Pt", "2g", 0, 0.5, 0.8569], ["Ge", "1b", 0.5, 0.5, 0], ["Ge", "2g", 0, 0.5, 0.6255]], "relaxed_in": "r²SCAN", "before_relaxation": {"source": "a calculated one from the Alexandria database", "space_group": "P-4m2", "cell": {"a": 4.352, "c": 10.79}, "sites": [["La", "2g", 0, 0.5, 0.2646], ["Sc", "1a", 0, 0, 0], ["Pt", "1c", 0.5, 0.5, 0.5], ["Pt", "1d", 0, 0, 0.5], ["Pt", "2g", 0, 0.5, 0.8565], ["Ge", "1b", 0.5, 0.5, 0], ["Ge", "2g", 0, 0.5, 0.6255]]}}, "values": {"formation_energy_eV_per_atom": -1.089, "energy_above_hull_meV_per_atom": 76, "cohesive_energy_eV_per_atom": 5.71, "band_gap_eV": 0.0, "states_at_fermi_level_per_eV_per_atom": 0.78, "unenhanced_sommerfeld_coefficient_mJ_per_K2_per_mol_of_atoms": 1.84, "density_g_per_cm3": 10.91, "volume_Å3_per_atom": 20.1, "magnetic_order": "none", "formation_energy_with_spin_orbit_eV_per_atom": -1.075, "band_gap_with_spin_orbit_eV": 0.0, "states_at_fermi_level_with_spin_orbit_per_eV_per_atom": 0.71, "dimensions_of_bonding": 3, "is_polar": false, "nearest_neighbours_Å": {"Pt–Ge": 2.48, "Sc–Pt": 2.65, "La–Ge": 3.28}, "neighbours": {"La": "6 Ge (4 at 3.28 and 2 at 3.56 Å), 8 Pt at 3.33 Å and 2 Sc at 3.56 Å [1 more Ge at 3.87 Å]", "Sc": "4 Pt at 2.65 Å, 4 Ge at 3.06 Å and 4 La at 3.56 Å [distorted cuboctahedron]", "Pt1 and Pt2": "4 Ge at 2.55 Å, 4 Pt at 3.06 Å and 4 La at 3.33 Å", "Pt3": "3 Ge (1 at 2.48 and 2 at 2.65 Å), 2 Sc at 2.65 Å and 4 La at 3.33 Å", "Ge1": "4 Pt at 2.65 Å, 4 Sc at 3.06 Å and 4 La at 3.56 Å [distorted cuboctahedron]", "Ge2": "5 Pt (1 at 2.48 and 4 at 2.55 Å) and 4 La at 3.28 Å [1 more La at 3.87 Å]"}, "lowest_mixture_of_other_formulas": [{"formula": "LaPtGe", "space_group": "I4_1md", "share_of_atoms": 0.3, "formation_energy_eV_per_atom": -1.206, "structure_is_from": "the Materials Project"}, {"formula": "LaScPt2Ge2", "space_group": "P-3m1", "share_of_atoms": 0.3, "formation_energy_eV_per_atom": -1.197, "structure_is_from": "Alexandria"}, {"formula": "LaPt2Ge2", "space_group": "P2_1/c", "share_of_atoms": 0.25, "formation_energy_eV_per_atom": -1.045, "structure_is_from": "the Materials Project"}, {"formula": "ScPt2", "space_group": "I4_1/amd", "share_of_atoms": 0.15, "formation_energy_eV_per_atom": -1.218, "structure_is_from": "Alexandria"}], "energy_above_that_mixture_meV_per_atom": 76}, "notes_on_the_results": {"notes": ["No lower state came from starting with parallel spins."]}, "run_times": {"relaxation_and_ground_state": ["The learned potential PET-MAD, first guess at the structure, which DFT may not use (10 atoms): 16 s on 4 vCPUs (AMD EPYC).", "Our DFT code, r²SCAN single point, 5 runs (10 atoms): from 19 s (192 k-points, light settings) to 47 s (192 k-points, spin-polarised, light settings) on 4 vCPUs (Intel Xeon), summing to 3.0 min.", "Our DFT code, r²SCAN relaxation, 2 runs (10 atoms): 12 s (432 k-points, 5 steps) and 13 s (196 k-points, 7 steps) on 16 vCPUs (AMD EPYC).", "Our DFT code, r²SCAN single point with band energies (10 atoms, 256 k-points, bands at 121 k-points): 9 s on 16 vCPUs (AMD EPYC).", "Our DFT code, r²SCAN single point with density of states (10 atoms, 147 k-points, 1,176-point k-mesh for the density of states): 19 s on 16 vCPUs (Intel Xeon).", "Our DFT code, r²SCAN+SOC single point with density of states (10 atoms, 147 k-points, 1,176-point k-mesh for the density of states): 37 s on 16 vCPUs (AMD EPYC).", "Together these used 37 vCPU-minutes."]}}